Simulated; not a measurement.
{"formula": "CaMgGe2O6", "space_group": "C2/c", "property": "point defect", "of": {"defect": "Ca vacancy"}, "method": {"name": "r²SCAN supercell at one k-point, searched from several starting structures in PBEsol, corrected for its size, and set against HSE06's band edges", "program": "VASP 6.6.1, with our DFT code for the band edges and the permittivity, and pydefect 0.10.1 for the correction", "known_error": "This sort of defect wasn't checked systematically, but donors' levels deeper than 0.1 eV were 0.4 eV from measured ones on average, and anion vacancies' 0.6 eV, and localised holes were up to 0.8 eV too deep; formation energies were 0.5 eV off for Schottky and Frenkel pairs, nearly all in halides, and a like calculation of neutral oxygen vacancies was 0.8 eV off."}, "notes": ["Charges from +4 to −2 were calculated, in a supercell of 80 atoms whose images lie 10.1 Å apart. There, at one mean-value k-point, away from Γ, VASP relaxed 45 defect structures with PBEsol, and then, with r²SCAN, the best at each charge that the defect held. A relaxation stops, often at its first step in the second functional, once it is predicted to gain under 4 meV more in the first or 8 meV in the second, and that gain is counted. One that runs out of steps may have up to 50 meV left. The size correction (after Kumagai and Oba) uses a static permittivity of 8.4 to 9.5 by axis.", "At a charge of 0 or above, the vacancy's holes can bond the anions around it in many ways. So further starting structures brought those anions together, or moved one towards the empty site. The most promising new structures, if any, were also relaxed in r²SCAN, and count where it finds them clearly lower. A still lower one isn't ruled out.", "Each charge's spin was chosen at a k-point that splits degenerate levels, and in PBEsol unless another came close there, so a higher one may be the true one. Only the nearest neighbours are listed, so longer bonds may be left out. HSE06 often makes so wide a gap too narrow, by a few tenths of an eV or, in the widest, by over 2 eV, so levels may lie further from one edge or both than is given, and one just inside the true gap may be missed. The edges' error also passes into the formation energies of charged states, and of those with a shallow or localised carrier.", "The remaining notes are on the crystal's structure and ground state.", "The gap in r²SCAN is typically 20 to 30% too narrow, by our tests."], "caution": "Some of these results are doubtful; see the notes after them.", "structure": {"cell": {"a": 10.124, "b": 8.95, "c": 5.432, "beta": 105.28}, "sites": [["Ca", "4e", 0, 0.1949, 0.25], ["Mg", "4e", 0, 0.5886, 0.25], ["Ge", "8f", 0.2156, 0.0991, 0.7727], ["O", "8f", 0.1081, 0.4089, 0.1333], ["O", "8f", 0.1355, 0.2633, 0.6591], ["O", "8f", 0.1411, 0.0286, 0.0144]], "relaxed_in": "r²SCAN", "starting_structure": "a calculated one from the Materials Cloud three-dimensional crystals database, as copied in the data set Massive Atomic Diversity"}, "values": {"host_band_gap_eV": 5.17, "stable_charges": null, "transition_levels": [{"charges": "0/-1", "above_valence_band_eV": null, "below_conduction_band_eV": null}, {"charges": "-1/-2", "above_valence_band_eV": 2.11, "below_conduction_band_eV": 3.06, "kind": "hole localised at the defect"}], "formation_energy_with_fermi_level_at_valence_band_top_eV": {"+2": null, "0": null, "-1": 5.09, "-2": 7.2}, "formation_energy_with_fermi_level_in_mid_gap_eV": 2.03, "growth_for_these_energies": {"favours_the_defect": "most", "chemical_potentials_from_elements_at_0_K_eV": {"Ca": -6.33}, "in_equilibrium_with": ["O₂ gas at 1000 K and 1 bar", "solid GeO₂ from the Materials Project", "solid MgGeO₃ from the Materials Project"]}, "opposite_growth": {"chemical_potentials_from_elements_at_0_K_eV": {"Ca": -3.97}, "in_equilibrium_with": ["elemental Ge", "solid Mg₂GeO₄ from the Materials Project", "solid Ca₂GeO₄ from the Materials Project"], "adds_to_formation_energy_eV": 2.36}, "unpaired_electrons": {"-1": 1, "-2": 0}, "capture_of_a_carrier": {"charge_before": -1, "captures": "electron", "zero_phonon_line_eV": 3.06, "relaxation_energy_eV": 1.29, "mean_phonon_energy_meV": 63, "huang_rhys_factor": 20.6, "classical_barrier_to_nonradiative_capture_eV": 0.61, "emission_peak_if_radiative_eV": 1.77, "emission_width_at_300_K_eV": 0.73}}, "ground_state": {"method": "r²SCAN", "program": "our DFT code", "energy_above_hull_meV_per_atom": 0, "magnetic_order": "none"}, "notes_on_the_results": {"notes": ["Aligned by the mean electrostatic potential, HSE06's valence-band top lies 0.80 eV below r²SCAN's, and its conduction-band bottom 0.31 eV above r²SCAN's, whose gap is 4.07 eV with the supercell's settings. Unless it is said below, a deep level stays put while those edges move, so its depth changes by that edge's shift.", "The level (0/−1) isn't given: a further hole may well be held like the one before it, but this method can't show how deeply. At the level (−1/−2) the hole is localised on a single O (one with 1 Ge and 1 Mg neighbours). Its energy is taken from the orbital that it empties, in the distorted cell with that orbital filled, since r²SCAN would spread it out, and moves with the valence-band top from r²SCAN to HSE06.", "At a charge of −2, its 8 nearest O (at first 2.36 to 2.65 Å away) move by 0.1 to 0.4 Å outwards. At a charge of +2, with two unpaired electrons and 76% of the atoms' spin on two O, one O atom nearby moves 2.4 Å, into the empty site, and then has 1 O at 1.39 Å. At a charge of −1 the defect has the localised hole. 85% of its orbital is on one O. The O's bond to Ge, of 1.71 Å, lengthens by 0.09 Å, and its bond to Mg, of 2.03 Å, lengthens by 0.13 Å. The O moves 0.21 Å relative to those neighbours.", "At a charge of +4 it or the atoms near it can rearrange, but the best such structure that was found didn't come out stable: one O atom nearby moves 3.3 Å, into the empty site, and then has 1 O at 1.24 Å.", "At a charge of −1 the defect can capture an electron from the conduction-band bottom, which frees 3.06 eV. The atoms then move, by 2.8 amu^½ Å in mass-weighted distance, and give 1.29 eV to phonons, so the emission peaks at 1.77 eV. Of that relaxation, 0.40 eV is the correction for the cell's size, mostly for the ions' polarisation beyond it. The motion and its forces are only those within the cell. By the forces that set off that motion, the phonons' mean energy is 63 meV, and so the Huang–Rhys factor is 21. That makes the band 0.67 eV wide at half its height in the cold, and 0.73 eV at 300 K. The two states' parabolas cross 0.61 eV up, which is the classical barrier to capture without light. Any error in HSE06's gap passes into these energies. Stiff modes rule the phonons' mean energy, so the Huang–Rhys factor is a lower bound. In our tests in GaN, this method's emission peaks were 0.15 to 0.9 eV too low.", "Where this defect's charge is +4, +3, +2 or +1, an atom has left its site, or a carrier lies some way off, so the defect has no clear centre. The size correction's point charge is then put at whichever of several places, among the defect's parts, makes the correction largest. One point charge describes so extended a defect only roughly, so those energies and their levels are less sure.", "These further numbers aren't settled. By r²SCAN's own states, at +4, +3, +2, +1, 0, −1 and −2, without the trapped one, the metastable (0/−1) lies 0.38 eV above the valence-band top, and (+1/−1) lies 0.90 eV above the valence-band top.", "With the Fermi level at the valence-band top, Mg on Ca's site and a distant vacancy of Mg together may cost less, so there this vacancy may turn into such a pair. By this method a hole also traps itself in the perfect crystal, by 0.79 eV, so no more than the rest of its depth binds it to the defect. Whether a charge more positive than 0 is stable isn't known, since that turns on an energy that this method can't give.", "These numbers aren't settled, and are only for information. The charges that came out stable are +2, −1 and −2.", "O₂ is taken as no richer than at 1000 K and 1 bar, and all else is at 0 K. With the Fermi level less than 1.57 eV below the conduction-band bottom its energy is below zero, so it would form until it had pushed the Fermi level back.", "Any figure here that rests on the energy at a charge of +4 or +3 may be only rough. The size correction takes the defect for one point charge, which fits at least one of its states there poorly.", "At one or more charges, the potentials at the distant atoms, on which the correction for the supercell's size is aligned, disagree among themselves. So that correction is unusually uncertain there, and the values that it's likeliest to spoil aren't given."]}, "run_times": {"this_property": ["Our DFT code, r²SCAN single point (20 atoms, 48 k-points): 13 s on 4 vCPUs (AMD EPYC).", "Our DFT code, HSE06 single point with band energies (20 atoms, 30 k-points, bands at 1 k-point): 58 s on 16 vCPUs (AMD EPYC).", "Our DFT code, r²SCAN single point with band energies (20 atoms, 90 k-points, bands at 4 k-points): 18 s on 4 vCPUs (AMD EPYC).", "Our DFT code, r²SCAN DFPT Γ-point phonons, permittivity and Born charges with their ground state (20 atoms, 48 k-points, further k-points of its own for the field's response): 53 s on 16 vCPUs (Intel Xeon).", "pydefect, finite-size charge corrections, 46 runs: 2 to 4 s each on 4 vCPUs, summing to 1.8 min.", "Its runs, timed or not, include those on the perfect crystal, and any on an element, but not those behind its hull of competing phases."]}}